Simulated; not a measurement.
{"formula": "Mg3ZrAg2", "space_group": "P4/mmm", "property": "magnetic moments under pressure", "method": {"name": "r²SCAN, from cells of slightly less and more volume with the shape and atoms relaxed, at 0 K", "program": "dft", "known_error": "In our tests of r²SCAN on three strongly magnetic metals, the net moment's fall with pressure was within 12% of the measured one in two of them, but three times too small in YFe₂, and in 29 crystals whose d ln m/d ln V was 1 or more, another meta-GGA found no magnetic order in half, and typically differed by a factor of two in the rest."}, "notes": ["The remaining notes are on the crystal's structure and ground state.", "r²SCAN can give a metal moments that are too large, or that the real one lacks, and can choose the wrong order."], "caution": "The crystal's structure or ground state is in some doubt; see the notes after the results.", "values": {"log_moment_slope_with_log_volume": 1.16, "hydrostatic_bulk_modulus_GPa": 69.8}, "structure": {"cell": {"a": 3.195, "c": 11.488}, "sites": [["Mg", "1a", 0, 0, 0], ["Mg", "2g", 0, 0, 0.3037], ["Zr", "1d", 0.5, 0.5, 0.5], ["Ag", "2h", 0.5, 0.5, 0.1529]], "relaxed_in": "r²SCAN", "starting_structure": "a calculated one from the Alexandria database"}, "ground_state": {"method": "r²SCAN", "program": "dft", "energy_above_hull_meV_per_atom": 35, "magnetic_order": "antiferromagnetic", "kind_of_order_is_decided_in_this_method": false}, "notes_on_the_results": {"notes": ["With 2% less and more volume (steps of 0.02 in ln V), and the shape and atoms relaxed, in the same magnetic order, the pressure changes by +1.45 and −1.34 GPa, which is a bulk modulus of 69.8 GPa. Each 1% of volume changes a by 0.32% and c by 0.35%.", "The integral of the spin density's size, which is 0.14 μB per atom, changes by −2.32% when squeezed and by +2.34% when stretched, so d ln m/d ln V is 1.16.", "The remaining notes are on the crystal's structure and ground state.", "The magnetic order is undecided, since the lowest states are too close to rank with confidence.", "In its magnetic order, a distortion strains the crystal by up to 0.5% and shifts atoms by up to 0.03 Å, which is averaged out in the structure that is given."]}, "run_times": {"this_property": ["r²SCAN relaxation in a fixed cell, 6 runs (24 atoms, 198 k-points, spin-polarised): from 51 s (2 steps) to 1.8 min (3 steps) on 16 vCPUs, summing to 8.3 min."]}}